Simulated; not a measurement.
{"formula": "Sr2Ag5Zn2", "space_group": "P4/mmm", "property": "Bader charges", "method": {"name": "r²SCAN, with Bader's analysis of the density", "program": "our DFT code", "known_error": "In our tests on over 100 crystals, our DFT code's and VASP's mean charges of an element differed by 0.01 e in the median, and by about 0.3 e at most, in perchlorates, where our DFT code's match a calculation with all the electrons."}, "notes": ["Sites are numbered by element in the order of the structure's list, and are given only where an element's atoms differ by 0.05 e or more.", "A Bader charge is not an oxidation state: in a salt it's usually smaller, and in an alloy it also counts how the atoms share the space.", "Our own script averages the atoms' charges, and gives any maximum of the density on a bond between two like atoms of a non-metal or metalloid to those atoms.", "Electrons between the atoms, as in an electride, count as an atom's unless the density has a maximum there."], "structure": {"cell": {"a": 4.576, "c": 9.47}, "sites": [["Sr", "1a", 0, 0, 0], ["Sr", "1b", 0, 0, 0.5], ["Ag", "1c", 0.5, 0.5, 0], ["Ag", "4i", 0, 0.5, 0.229], ["Zn", "2h", 0.5, 0.5, 0.3657]], "relaxed_in": "r²SCAN", "starting_structure": "a calculated one from the Alexandria database"}, "values": {"mean_charges_e": {"Sr": 1.38, "Ag": -0.52, "Zn": -0.08}, "charges_of_unlike_sites_e": {"Sr1": 1.33, "Sr2": 1.42, "Ag1": -0.44, "Ag2": -0.53}, "mean_basin_volumes_Å3": {"Sr": 18.8, "Ag": 24.5, "Zn": 19.2}}, "ground_state": {"method": "r²SCAN", "program": "our DFT code", "energy_above_hull_meV_per_atom": 100, "magnetic_order": "none"}, "run_times": {"this_property": ["Our DFT code, r²SCAN single point with Bader charges (9 atoms, 432 k-points): 36 s on 4 vCPUs (Intel Xeon)."]}}